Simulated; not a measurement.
{"formula": "PdAu3", "space_group": "Pm-3m", "property": "plasma frequency and Fermi velocity", "method": {"name": "r²SCAN", "program": "The DFT code and BoltzTraP2 26.3.1", "known_error": "In our tests on 28 metals, its plasma frequencies missed the measured ones by 13% in the median and were mostly too high, most of all in the magnets Fe and FeSn, at 1.7 and 2.6 times the measured."}, "notes": ["BoltzTraP2 interpolated the bands from 280 irreducible k-points. The sums over the Fermi surface are at 300 K, without spin–orbit coupling. The plasma frequency is Drude's, unscreened. All electrons are taken to have one mean free path λ, which isn't calculated. Correlations that make electrons heavier are left out."], "values": {"plasma_frequency_eV": 7.36, "rms_fermi_velocity_1e5_m_per_s": 10.6, "resistivity_times_mean_free_path_1e-16_ohm_m2": 9.9}, "structure": {"cell": {"a": 4.067}, "sites": [["Pd", "1a", 0, 0, 0], ["Au", "3c", 0, 0.5, 0.5]], "relaxed_in": "r²SCAN", "starting_structure": "a calculated one from the Alexandria database"}, "ground_state": {"method": "r²SCAN", "program": "dft", "energy_above_hull_meV_per_atom": 7, "magnetic_order": "none"}, "notes_on_the_results": {"notes": ["On their own k-mesh, these sums have 0.31 states per eV and atom at the Fermi level.", "The remaining notes are on the crystal's structure and ground state.", "The crystal lies 7 meV per atom above another structure of this formula, one built by analogy with a form of PdCu₃, in space group P4/mmm."]}, "run_times": {"this_property": ["r²SCAN single point with band energies, 5 runs (4 atoms, 686 k-points): from 7 s (bands at 55 k-points) to 27 s (bands at 320 k-points) on 4 vCPUs (Intel Xeon), summing to 82 s.", "BoltzTraP2, band interpolation and Boltzmann transport, 3 runs (4 atoms, 6 bands): from 7 s (55 irreducible k-points) to 9 s (280 irreducible k-points) on 4 vCPUs (AMD EPYC), summing to 25 s.", "Together these used 7.1 vCPU-minutes."]}}